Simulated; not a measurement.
{"formula": "Ba3Pd2Ag", "space_group": "R-3c", "property": "Bader charges", "method": {"name": "r²SCAN, with Bader's analysis of the density", "program": "our DFT code", "known_error": "In our tests on over 100 crystals, our DFT code's and VASP's mean charges of an element differed by 0.01 e in the median, and by about 0.3 e at most, in perchlorates, where our DFT code's match a calculation with all the electrons."}, "notes": ["A Bader charge is not an oxidation state: in a salt it's usually smaller, and in an alloy it also counts how the atoms share the space.", "Our own script averages the atoms' charges, and gives any maximum of the density on a bond between two like atoms of a non-metal or metalloid to those atoms.", "Electrons between the atoms, as in an electride, count as an atom's unless the density has a maximum there."], "structure": {"cell": {"a": 9.119, "c": 16.433}, "sites": [["Ba", "18e", 0.3213, 0, 0.25], ["Pd", "12c", 0, 0, 0.1662], ["Ag", "6b", 0, 0, 0]], "relaxed_in": "r²SCAN", "starting_structure": "a calculated one from the Alexandria database"}, "values": {"mean_charges_e": {"Ba": 1.1, "Pd": -1.21, "Ag": -0.89}, "mean_basin_volumes_Å3": {"Ba": 31.8, "Pd": 34.1, "Ag": 33.5}}, "ground_state": {"method": "r²SCAN", "program": "our DFT code", "energy_above_hull_meV_per_atom": 27, "magnetic_order": "none"}, "run_times": {"this_property": ["Our DFT code, r²SCAN single point with Bader charges (12 atoms, 7×7×7 k-mesh): 20 s on 16 vCPUs (AMD EPYC)."]}}